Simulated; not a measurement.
{"formula": "Ni2CuAl", "space_group": "Cmmm", "property": "electric field gradients and quadrupole couplings", "method": {"name": "r²SCAN", "program": "our DFT code", "known_error": "In our tests on 74 crystals, 83 quadrupole couplings of various elements lay typically 10% from the measured ones, and within 25% four times in five, though small ones can be far off."}, "notes": ["The gradients are for atoms at rest. Vzz is the tensor's principal value of largest size. A coupling is the size of eQVzz/h, for the isotope's tabulated quadrupole moment Q (Stone, IAEA, INDC(NDS)-0833, 2021).", "The gradient at Ni is less sure than the known error says. In our repeats of gradients over 0.3 × 10²¹ V/m² that passed our other checks, our DFT code's and VASP's sizes differed by over a quarter at 17 of 48 sites of Ni and 12 of 44 of Ir, against 4% of all others."], "caution": "Some of these results are doubtful; see the notes after them.", "structure": {"cell": {"a": 5.237, "b": 6.378, "c": 2.703}, "sites": [["Ni", "4e", 0.25, 0.25, 0], ["Cu", "2c", 0.5, 0, 0.5], ["Al", "2d", 0, 0, 0.5]], "relaxed_in": "r²SCAN", "starting_structure": "a calculated one from the Alexandria database"}, "values": {"sites": {"Ni": {"Vzz_1e21_V_per_m2": 3.51, "asymmetry": 0.83, "isotope": "61Ni", "quadrupole_coupling_size_MHz": 13.7, "highest_NQR_line_MHz": 7.62}, "Cu": {"Vzz_1e21_V_per_m2": 1.29, "asymmetry": 0.23, "Vzz_axis": "along a (towards a neighbouring Al)", "isotope": "63Cu", "quadrupole_coupling_size_MHz": 6.89, "highest_NQR_line_MHz": 3.47}, "Al": {"Vzz_1e21_V_per_m2": -0.43, "asymmetry": 0.37, "isotope": "27Al", "quadrupole_coupling_size_MHz": 1.54, "highest_NQR_line_MHz": 0.449}}}, "ground_state": {"method": "r²SCAN", "program": "our DFT code", "energy_above_hull_meV_per_atom": 46, "magnetic_order": "none"}, "notes_on_the_results": {"notes": ["By Löwdin's projections, Cu's d orbitals hold 9.73 electrons, and dxy + dx²−y² − (dxz + dyz)/2 − dz² is +0.03, with z along the axis of Vzz. These counts move charge from anions to cations, so they compare only between sites with like neighbours, and to about 0.03 electron. A positive imbalance makes Vzz more positive, but uneven p orbitals, which aren't counted, often outweigh it.", "At Ni and Al, a coarser mesh of k-points may change the gradient by up to a quarter, or by 0.04 × 10²¹ V/m² where it is small.", "Where the asymmetry is near 1, Vzz's sign and axis say little.", "The remaining notes are on the crystal's structure and ground state.", "The crystal lies 46 meV per atom above another structure of this formula, one built by analogy with a form of Pt₂CuAl, in space group P4/mmm."]}, "run_times": {"this_property": ["Our DFT code, r²SCAN single point with electric field gradients, 2 runs (4 atoms): 25 s (8,670 k-points) and 50 s (22,218 k-points) on 16 vCPUs (Intel Xeon).", "Our DFT code, r²SCAN single point (4 atoms, 4,864 k-points): 40 s on 4 vCPUs (Intel Xeon).", "Together these used 23 vCPU-minutes."]}}